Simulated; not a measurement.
{"material": "monolayer PtSe₂ on Hf(0001)", "family": "contacts to monolayer semiconductors", "design": {"channel": "PtSe2", "contact": "Hf", "face": null}, "system": "monolayer PtSe₂ on Hf(0001)", "channel": "PtSe₂", "contact": "Hf", "contact_structure": "hcp", "contact_face": "(0001)", "method": "One unstrained sheet on a slab of the contact, relaxed in r²SCAN+rVV10 by our DFT code, with 0.1 eV of Gaussian smearing, from a structure that the learned potential PET-MAD had chosen and relaxed. The free sheet's HSE06 band edges, with spin–orbit shifts from r²SCAN in VASP, are placed by the electrostatic potential at the sheet's innermost atoms. The values are the cells' weighted mean.", "check_against_measurements": {"summary": "Against published spectra of 18 monolayers on clean conductors (such as those of Bruix et al.), hole barriers were 0.20 eV off (root mean square, and 0.64 at worst), and the change from one channel to another 0.13 eV off, while three monolayer transistors' electron barriers (Xing et al. and Liu et al.) were 0.16 to 0.63 eV under the calculated ones. The change from one contact to another is much less sure: in those spectra it was 0.23 eV off, no better than predicting no change (0.20), and in devices, mostly of thicker flakes that were calculated as one sheet, it was 0.34 eV off against 0.42, a gain that rests on one laboratory's series, with only 5 of 14 large calculated changes measured at half their size or more. One more measured contact gave no result, as its relaxation didn't settle. A later comparison, with one spectrum each of MoSSe, WSSe, PtTe₂, phosphorene, arsenene and PbI₂ (such as that of Sakano et al.), was worse: their hole barriers were 0.38 eV off (0.73 for phosphorene), and a change of channel 0.41 eV, against 0.73 for predicting none. Beyond those, only the dichalcogenides of Mo and W, PtSe₂, InSe and GaSe were compared. The other properties, the metallic compounds and most of the other contacts weren't.", "properties": {"electron barrier": {"bar": "missed, with an error of 0.23 eV in a change of contact in spectra, against 0.20 for predicting no change, though it met the bar in devices and, over all the spectra, for a change of channel", "least_change_taken_as_resolved": "0.45 eV"}, "hole barrier": {"bar": "missed, with an error of 0.23 eV in a change of contact in spectra, against 0.20 for predicting no change, though it met the bar in devices and, over all the spectra, for a change of channel", "least_change_taken_as_resolved": "0.45 eV"}}, "failed": {"a barrier's change between two contacts, against spectra": "an error in a change of 0.23 eV, against a bar of 0.40 and 0.20 for predicting no change, though it beat that against devices"}}, "limits": "This is an ideal, clean and static contact to an undoped sheet, unlike a metal that is evaporated straight onto one. The free sheet's edges are moved rigidly, which leaves out the contact's screening of the gap and the mixing of their states. Barriers read from transistors can be far lower. Only pure Fe, Co and Ni have spin, and no charge density wave is looked for, though a contact's free top layer can relax into one. The sheet can shift one thin slab's work function by up to about 0.3 eV.", "caution": "Some of these results are doubtful; see the notes after them.", "definitions": "The electron barrier is the sheet's conduction edge less the Fermi level, and the hole barrier the Fermi level less its valence edge. The spacing is between the two facing planes of atoms. The work of separation parts the two without letting either relax.", "free_sheet": {"structure": "1T", "lattice_A": [3.684, 3.684], "ionisation_energy_eV": 5.874, "electron_affinity_eV": 4.133}, "values": {"electron_barrier_eV": 1.248, "hole_barrier_eV": 0.493, "work_function_of_slab_underside_eV": 4.551, "vacuum_level_change_on_adding_sheet_eV": 0.403, "rigid_work_of_separation_J_per_m2": 2.46, "spacing_between_outer_planes_A": 2.241}, "cells": [{"contact_thickness": "4 planes", "contact_strains": [0.0017, 0.0017], "area_A2": 35.27, "weight": 0.5, "values": {"electron_barrier_eV": 1.245, "hole_barrier_eV": 0.496, "work_function_of_slab_underside_eV": 4.542, "vacuum_level_change_on_adding_sheet_eV": 0.414, "rigid_work_of_separation_J_per_m2": 2.441, "spacing_between_outer_planes_A": 2.244}, "largest_force_eV_per_A": 0.013, "structure_from_learned_potential": {"cell_A": [[0.0, 6.382, 0.0], [-5.527, -3.191, 0.0], [0.0, 0.0, 26.546]], "symbols": ["Pt", "Se", "Se", "Pt", "Se", "Se", "Pt", "Se", "Se", "Hf", "Hf", "Hf", "Hf", "Hf", "Hf", "Hf", "Hf", "Hf", "Hf", "Hf", "Hf", "Hf", "Hf", "Hf", "Hf"], "positions_A": [[-4.613, 0.522, 18.214], [-4.648, 2.633, 19.544], [-2.764, 1.586, 16.952], [-0.912, 0.514, 18.214], [-0.914, 2.701, 19.544], [0.922, 1.59, 16.699], [-2.757, 3.724, 18.21], [-2.722, 5.811, 19.546], [-0.925, 4.784, 16.541], [0.029, 3.187, 14.532], [-2.761, 1.595, 14.374], [-0.012, 0.029, 14.528], [-2.78, -1.617, 14.528], [-4.606, -1.595, 12.025], [-1.842, 0.0, 12.025], [-4.606, 1.595, 12.025], [-1.842, 3.191, 12.025], [0.0, 3.191, 9.417], [-2.763, 1.595, 9.417], [0.0, 0.0, 9.417], [-2.763, -1.595, 9.417], [-4.606, -1.595, 7.0], [-1.842, 0.0, 7.0], [-4.606, 1.595, 7.0], [-1.842, 3.191, 7.0]]}, "structure_after_dft": {"cell_A": [[0.0, 6.382, 0.0], [-5.527, -3.191, 0.0], [0.0, 0.0, 26.546]], "symbols": ["Pt", "Se", "Se", "Pt", "Se", "Se", "Pt", "Se", "Se", "Hf", "Hf", "Hf", "Hf", "Hf", "Hf", "Hf", "Hf", "Hf", "Hf", "Hf", "Hf", "Hf", "Hf", "Hf", "Hf"], "positions_A": [[-4.63, 0.52, 18.203], [-4.569, 2.65, 19.504], [-2.762, 1.596, 16.886], [-0.896, 0.515, 18.203], [-0.945, 2.633, 19.504], [0.922, 1.596, 16.657], [-2.759, 3.752, 18.203], [-2.77, 5.885, 19.505], [-0.921, 4.786, 16.585], [0.059, 3.182, 14.512], [-2.764, 1.596, 14.327], [-0.022, 0.056, 14.512], [-2.801, -1.642, 14.511], [-4.606, -1.595, 12.041], [-1.842, 0.0, 12.041], [-4.606, 1.595, 12.041], [-1.842, 3.191, 12.041], [0.0, 3.191, 9.408], [-2.763, 1.595, 9.408], [0.0, 0.0, 9.408], [-2.763, -1.595, 9.408], [-4.606, -1.595, 7.058], [-1.842, 0.0, 7.058], [-4.606, 1.595, 7.058], [-1.842, 3.191, 7.058]]}}, {"contact_thickness": "5 planes", "contact_strains": [0.0017, 0.0017], "area_A2": 35.27, "weight": 0.5, "values": {"electron_barrier_eV": 1.252, "hole_barrier_eV": 0.49, "work_function_of_slab_underside_eV": 4.559, "vacuum_level_change_on_adding_sheet_eV": 0.391, "rigid_work_of_separation_J_per_m2": 2.48, "spacing_between_outer_planes_A": 2.239}, "largest_force_eV_per_A": 0.014, "structure_from_learned_potential": {"cell_A": [[0.0, 6.382, 0.0], [-5.527, -3.191, 0.0], [0.0, 0.0, 29.078]], "symbols": ["Pt", "Se", "Se", "Pt", "Se", "Se", "Pt", "Se", "Se", "Hf", "Hf", "Hf", "Hf", "Hf", "Hf", "Hf", "Hf", "Hf", "Hf", "Hf", "Hf", "Hf", "Hf", "Hf", "Hf", "Hf", "Hf", "Hf", "Hf"], "positions_A": [[-3.674, 5.302, 20.746], [-3.675, 7.488, 22.077], [-1.84, 6.376, 19.229], [0.008, 5.321, 20.742], [0.042, 7.408, 22.078], [1.839, 6.38, 19.078], [-1.848, 8.499, 20.745], [-1.882, 10.612, 22.076], [0.001, 9.564, 19.482], [0.003, 3.191, 16.905], [-2.733, 1.593, 17.067], [-0.016, -0.021, 17.063], [-2.775, -1.565, 17.063], [-4.606, -1.595, 14.545], [-1.842, 0.0, 14.545], [-4.606, 1.595, 14.545], [-1.842, 3.191, 14.545], [0.0, 3.191, 11.997], [-2.763, 1.595, 11.997], [0.0, 0.0, 11.997], [-2.763, -1.595, 11.997], [-4.606, -1.595, 9.425], [-1.842, 0.0, 9.425], [-4.606, 1.595, 9.425], [-1.842, 3.191, 9.425], [0.0, 3.191, 7.0], [-2.763, 1.595, 7.0], [0.0, 0.0, 7.0], [-2.763, -1.595, 7.0]]}, "structure_after_dft": {"cell_A": [[0.0, 6.382, 0.0], [-5.527, -3.191, 0.0], [0.0, 0.0, 29.078]], "symbols": ["Pt", "Se", "Se", "Pt", "Se", "Se", "Pt", "Se", "Se", "Hf", "Hf", "Hf", "Hf", "Hf", "Hf", "Hf", "Hf", "Hf", "Hf", "Hf", "Hf", "Hf", "Hf", "Hf", "Hf", "Hf", "Hf", "Hf", "Hf"], "positions_A": [[-3.661, 5.303, 20.724], [-3.705, 7.418, 22.024], [-1.841, 6.383, 19.17], [0.005, 5.345, 20.725], [-0.01, 7.479, 22.025], [1.843, 6.382, 19.102], [-1.865, 8.499, 20.725], [-1.805, 10.631, 22.024], [0.002, 9.574, 19.402], [-0.0, 3.191, 16.849], [-2.705, 1.585, 17.032], [-0.038, -0.045, 17.031], [-2.783, -1.539, 17.032], [-4.606, -1.595, 14.538], [-1.842, 0.0, 14.538], [-4.606, 1.595, 14.538], [-1.842, 3.191, 14.538], [0.0, 3.191, 12.017], [-2.763, 1.595, 12.017], [0.0, 0.0, 12.017], [-2.763, -1.595, 12.017], [-4.606, -1.595, 9.446], [-1.842, 0.0, 9.446], [-4.606, 1.595, 9.446], [-1.842, 3.191, 9.446], [0.0, 3.191, 7.088], [-2.763, 1.595, 7.088], [0.0, 0.0, 7.088], [-2.763, -1.595, 7.088]]}}], "notes_on_the_results": {"notes": ["the sheet is bound by over 2 J/m², so mixed states probably fill its gap, and the barriers only say where the free sheet's edges would lie"]}, "run_times": ["starting structure from the learned potential PET-MAD, 2 runs (25 to 29 atoms): 22 to 24 s each on 16 vCPUs (AMD EPYC).", "r²SCAN+rVV10 relaxation in our DFT code, 2 runs (25 to 29 atoms): 220 to 378 s each on 16 vCPUs (AMD EPYC, Intel Xeon).", "r²SCAN+rVV10 single point in our DFT code, 2 runs (25 to 29 atoms): 92 to 138 s each on 16 vCPUs (AMD EPYC).", "r²SCAN+rVV10 single points on the whole and its two parts in our DFT code, 2 runs (25 to 29 atoms): 104 to 105 s each on 16 vCPUs (AMD EPYC)."]}